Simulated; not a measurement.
{"material": "A free film of wurtzite (P6₃mc) GaN with (10-10) faces, 6 layers of cations thick, at -2% biaxial strain, bare", "series": ["A free film of wurtzite (P6₃mc) GaN with (10-10) faces, 6 layers of cations thick, bare. What changes is the strain.", "A free film of a compound in the phase wurtzite (P6₃mc) with (10-10) faces, 6 layers of cations thick, at -2% biaxial strain, bare. What changes is the compound."], "method": "Plane-wave PAW DFT in VASP 6.6.1, with static nuclei and a 600 eV cutoff, on a neutral periodic film of Ga12N12 with 14 Å of vacuum and a dipole correction. It was cut from the crystal's r²SCAN+rVV10 structure (indexed on a cell of 3.185, 3.185 and 5.188 Å at 90.0°, 90.0° and 120.0°), with a face of 3.121 × 5.085 Å at 90.0°. Energies are on a 3×3 k-mesh that is shifted off Γ. Levels are on a 6×4 one with Γ, which can miss a band's edge, and so are HSE06's energies, as differences from r²SCAN+rVV10's. One-shot HSE06 is HSE06's energy and levels on r²SCAN+rVV10's orbitals, without self-consistency. There is no vibrational energy, substrate or electrode. The learned potential PET-MAD, with an electrostatic term of ours, relaxed 240 arrangements of a face on 2 cuts of the crystal, with the inside held, and then 25 whole films. It also relaxed 3 starts made from the forms that like films take at another thickness or strain, in a smaller cell or in a like compound. With steps from PET-MAD, r²SCAN+rVV10 relaxed 1 structure. No larger cell was searched, and no other phase unless this film or a like one fell into it. Every atom was free, with no symmetry. The other functionals' values are single points on that structure and on its crystal's. By our own marks, a film keeps its phase if at most a twentieth of its middle layers' bonds break, as few are new, and as vectors they lie within 0.28 Å of the crystal's on average. A bond that moves by over 1.2 Å counts as broken.", "known_errors": ["r²SCAN+rVV10's bare surface energies, as means over Wulff shapes, against 17 measured on oxides, nearly all by calorimetry on powders: 28% off on average (our mark is 25%), and 7 are too large in size; the changes between them are 79% off (mark 50%), and 37 of 49 go the right way. This missed our marks. The measurements disagree too: monoclinic ZrO2 has 3.45 J/m² by its heat of solution (Radha et al., 2009), and 1.93 by that of adsorbing water (Drazin and Castro, 2015).", "r²SCAN+rVV10's shifts of the outer atoms, against 18 from diffraction on TiO2, Al2O3, MgO and ZnO: 64% off on average (our mark is 40%), and 12 are too large in size; 16 of 18 have the right sign. This missed our marks.", "The crystals' ionisation energies in HSE06, one-shot or self-consistent, against 9 from photoemission on oxides and GaN: 7% off on average (our mark is 10%), and 3 are too large in size; the changes between them are 71% off (mark 50%), and 24 of 27 go the right way. This missed our marks.", "A search with twice the effort, from another seed, found a lower form, by over 0.02 J/m², in 0 of 40 bare films that keep their phase. The largest gain was 0.00 J/m², or 0% of their mean surface energy.", "The records give the forms so found, but a film with no such start may have missed as much.", "In PBEsol, Quantum ESPRESSO's energies for each area differ from VASP's by 1.1% on average, in 82 of our bare films.", "On average over the 22 of our bare GaN films that had both, one-shot HSE06 differs from self-consistent HSE06 by 0.2% in the energy for each area, +0.15 eV (+2.4%) in the ionisation energy and -0.00 eV (-0.1%) in the gap."], "thickness_at_the_crystal's_density_nm": 1.68, "r²SCAN+rVV10_phase": "Of the 24 bonds that its middle has as cut, it has broken 0, and it has made 0 new. As vectors they lie 0.02 Å from the crystal's. The coordination there is 4.0. So it keeps its phase.", "energies": {"about": "The film's energy over that of its crystal under the same strain, for the area of its two faces, so it's their mean.", "surface_energy_J_per_m2": {"r²SCAN+rVV10": 2.239, "r²SCAN": 2.01, "PBEsol": 1.902, "LDA": 2.059, "one-shot HSE06": 1.932, "spread_as_percent_of_the_main_value": 15}, "the_compound's_usual_phase": "wurtzite (P6₃mc)", "the_film's_energy_over_that_phase's_crystal_meV_per_cation": {"r²SCAN+rVV10": 391.2, "r²SCAN": 359.0, "PBEsol": 334.8, "LDA": 343.0, "one-shot HSE06": 340.7}, "its_own_crystal's_part_of_that_meV_per_cation": {"r²SCAN+rVV10": 21.6, "r²SCAN": 27.1, "PBEsol": 20.8, "LDA": 3.1, "one-shot HSE06": 21.7}}, "r²SCAN+rVV10_stress": {"about": "The film's stress beyond its crystal's, as the mean of its two faces. It's positive where a face would shrink, and x is along the cell's first axis.", "surface_stress_N_per_m": {"xx": -2.2, "yy": -0.71, "xy": 0.01}, "the_crystal's_own_GPa": {"xx": -7.83, "yy": -8.86, "xy": 0.01}}, "r²SCAN+rVV10_polarisation": {"cations'_mean_shift_against_the_anions_along_x_y_and_the_normal_A": {"in_the_crystal": [0.0, 0.611, 0.0], "in_the_film's_middle": [0.0, 0.613, 0.0]}, "about_that_shift": "The film's is the crystal's, plus the mean change in each middle cation's offset from the centre of the 5 anions that are its nearest in the unstrained crystal.", "that_shift_in_the_middle_along_the_crystal's_as_percent_of_it": 100}, "levels_eV": {"the_top's_vacuum_over_the_bottom's": {"r²SCAN+rVV10": 0.0, "r²SCAN": 0.0, "PBEsol": 0.0, "LDA": 0.0}, "about_the_edges": "Against the vacuum beside each face. The film's own edges are its last filled and first empty levels, wherever in the film they lie. The crystal's edges are those of the bulk, placed by the mean potential at the middle layers' cations, so they leave out surface states and confinement.", "the_film's_own_edges": {"r²SCAN+rVV10": {"top": {"ionisation_energy": 5.83, "electron_affinity": 3.91}, "bottom": {"ionisation_energy": 5.82, "electron_affinity": 3.91}, "gap": 1.92}, "one-shot HSE06": {"top": {"ionisation_energy": 6.42, "electron_affinity": 3.58}, "bottom": {"ionisation_energy": 6.42, "electron_affinity": 3.58}, "gap": 2.84}}, "the_crystal's_edges": {"r²SCAN+rVV10": {"top": {"ionisation_energy": 6.01, "electron_affinity": 3.6}, "bottom": {"ionisation_energy": 6.01, "electron_affinity": 3.6}, "gap": 2.41}, "one-shot HSE06": {"top": {"ionisation_energy": 6.57, "electron_affinity": 3.26}, "bottom": {"ionisation_energy": 6.57, "electron_affinity": 3.26}, "gap": 3.31}}, "a_triplet's_energy_over_this_state_in_r²SCAN+rVV10": "about 3.2. "}, "r²SCAN+rVV10_structure": {"about": "Coordinations are Hoppe's effective ones, with their weighted bond lengths. An anion's charge is Bader's, with its hydrogens'. A face's anions are those down to 1.2 Å under its outer layer of cations.", "space_group_within_0.05_A": "Pmc2_1", "its_cut_leaves_two_like_faces": true, "the_crystal": {"coordination": 4.0, "bond_A": 1.932, "bader_charge_e": 1.63, "anions": ["2 N on 4 cations at 1.93 Å, -1.63 e"]}, "layers_of_cations_from_the_top": {"coordination": [3.4, 4.0, 4.0, 4.0, 4.0, 3.4], "bond_A": [1.89, 1.932, 1.931, 1.931, 1.932, 1.89], "bader_charge_e": [1.57, 1.62, 1.63, 1.63, 1.62, 1.57]}, "spacings_between_them_A": [2.729, 2.782, 2.787, 2.782, 2.729], "their_changes_from_the_crystal's_percent": [-2.4, -0.5, -0.3, -0.5, -2.4], "each_face's_anions_and_any_foreign_ones_inside": {"top": ["1 N on 3 cations at 1.86 Å, -1.54 e", "1 N on 4 cations at 1.92 Å, -1.60 e"], "bottom": ["1 N on 3 cations at 1.86 Å, -1.54 e", "1 N on 4 cations at 1.92 Å, -1.60 e"]}, "cell_A": [[3.121, 0.0, 0.0], [0.0, 5.085, 0.0], [0.0, 0.0, 29.0]], "fractional_positions": {"N": "0.0041 0.8842 0.7581; 0.5043 0.3760 0.7242; 0.5045 0.8816 0.6615; 0.0046 0.3791 0.6275; 0.0047 0.8800 0.5649; 0.5047 0.3796 0.5314; 0.5050 0.8796 0.4686; 0.0050 0.3800 0.4351; 0.0052 0.8792 0.3724; 0.5052 0.3817 0.3385; 0.5051 0.8760 0.2758; 0.0050 0.3842 0.2419", "Ga": "0.0044 0.5328 0.7483; 0.5042 0.9976 0.7279; 0.5046 0.5040 0.6591; 0.0045 0.9985 0.6288; 0.0048 0.5007 0.5640; 0.5048 0.9999 0.5321; 0.5050 0.4999 0.4679; 0.0051 0.0008 0.4360; 0.0052 0.4986 0.3712; 0.5053 0.0041 0.3409; 0.5050 0.4976 0.2721; 0.0052 0.0328 0.2517"}}, "run_times": ["a crystal's r²SCAN+rVV10 relaxation in VASP, with steps from PET-MAD, 2 runs (4 atoms): 391 to 424 s each on 8 vCPUs (AMD EPYC).", "a search of the faces with the learned potential PET-MAD, 3 runs (24 atoms): 113 to 139 s each on 16 vCPUs (AMD EPYC, Intel Xeon).", "a film's r²SCAN+rVV10 relaxation in VASP, with steps from PET-MAD (24 atoms): 470 s on 16 vCPUs (AMD EPYC).", "relaxations with the learned potential PET-MAD, 2 runs (24 atoms): 18 to 20 s each on 8 vCPUs (AMD EPYC).", "a film's single points in VASP, in r²SCAN+rVV10, r²SCAN, PBEsol and the LDA, with Bader's charges by critic2 (24 atoms): 432 s on 16 vCPUs (AMD EPYC).", "a film's r²SCAN+rVV10 single point in VASP, as a triplet (24 atoms): 871 s on 16 vCPUs (Intel Xeon).", "a film's one-shot HSE06 single point in VASP, after one in r²SCAN+rVV10 (24 atoms): 1,061 s on 16 vCPUs (AMD EPYC).", "a crystal's single points in VASP, in r²SCAN+rVV10, r²SCAN, PBEsol and the LDA, with Bader's charges by critic2, 3 runs (4 atoms): 149 to 286 s each on 8 vCPUs (AMD EPYC).", "a crystal's one-shot HSE06 single point in VASP, after one in r²SCAN+rVV10, 3 runs (4 atoms): 227 to 373 s each on 8 vCPUs (AMD EPYC, Intel Xeon)."]}